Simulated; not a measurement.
{"formula": "Cu4W3MoO16", "space_group": "P1", "property": "band gap", "method": {"name": "HSE06, without phonons or spin–orbit coupling, but for the values that name the coupling", "program": "dft", "known_error": "In our tests on nine magnetic oxides of copper, HSE06's gap was always wider than the measured one, by 1.4 eV on average."}, "notes": ["Excitations within a partly filled d shell can absorb light far below this gap.", "That is with the moments along c, and is only an estimate, since a magnet's band edges may be other states in the two methods.", "The remaining notes are on the crystal's structure and ground state.", "r²SCAN can choose the wrong magnetic order, or give one to a crystal that really has none."], "values": {"band_gap_eV": 3.4, "gap_type": null, "least_direct_gap_eV": null, "band_gap_with_spin_orbit_eV": 3.38, "sizes_of_the_largest_moments_within_atomic_spheres_μB": {"Cu": 0.77}}, "structure": {"cell": {"a": 4.87, "b": 6.987, "c": 8.051, "alpha": 102.51, "beta": 93.27, "gamma": 90.29}, "sites": [["Cu", "1a", 0, 0, 0], ["Cu", "1a", 0.003, 0.499, 0.4964], ["Cu", "1a", 0.4955, 0.8369, 0.1461], ["Cu", "1a", 0.4967, 0.3374, 0.6446], ["W", "1a", -0.0064, 0.9919, 0.4745], ["W", "1a", 0.5037, 0.8444, 0.6709], ["W", "1a", 0.5045, 0.3455, 0.1725], ["Mo", "1a", -0.0068, 0.4924, 0.9719], ["O", "1a", 0.1522, 0.241, 0.5148], ["O", "1a", 0.1505, 0.7405, 0.0158], ["O", "1a", 0.1969, 0.9827, 0.7258], ["O", "1a", 0.198, 0.4817, 0.2283], ["O", "1a", 0.2955, 0.3543, 0.92], ["O", "1a", 0.3008, 0.854, 0.4202], ["O", "1a", 0.3447, 0.0952, 0.1301], ["O", "1a", 0.3447, 0.5952, 0.6308], ["O", "1a", 0.6784, 0.3671, 0.3756], ["O", "1a", 0.6737, 0.5848, 0.1188], ["O", "1a", 0.6784, 0.8682, 0.8737], ["O", "1a", 0.6773, 0.0861, 0.6193], ["O", "1a", 0.8185, 0.2507, 0.0266], ["O", "1a", 0.82, 0.7507, 0.5265], ["O", "1a", 0.817, 0.4684, 0.7718], ["O", "1a", 0.8191, 0.9673, 0.2717]], "relaxed_in": "r²SCAN", "starting_structure": "a calculated one from the Materials Project"}, "ground_state": {"method": "r²SCAN", "program": "dft", "energy_above_hull_meV_per_atom": 4, "band_gap_eV": 1.24, "band_gap_with_spin_orbit_eV": 1.22, "magnetic_order": "antiferromagnetic"}, "notes_on_the_results": {"notes": ["Whether the gap is direct is left open, since the calculated cell, of 48 atoms, is nearly 4 copies of a smaller one, whose bands it folds together.", "The gap with spin–orbit coupling is HSE06's, less the 0.02 eV that the coupling takes from the gap in r²SCAN on this structure."]}, "run_times": {"this_property": ["HSE06 single point with band energies (48 atoms, 18 k-points, bands at 7 k-points, spin-polarised): 2.4 min on 32 vCPUs (AMD EPYC)."]}}